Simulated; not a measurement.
{"formula": "Fr3CrH6", "space_group": "Fm-3m", "property": "band gap", "method": {"name": "HSE06, without phonons or spin–orbit coupling, but for the values that name the coupling", "program": "dft", "known_error": "In our tests on 44 magnetic insulators of 3d metals, HSE06 missed the measured gap, mostly an edge of absorption, by 0.7 eV on average, and was usually too wide."}, "notes": ["Whether the gap is direct is judged in the zone of the magnetic cell, which is twice as large as the crystal's primitive cell and folds its bands.", "HSE06 can open a false gap in a magnetic chalcogenide, pnictide or intermetallic compound of V, Cr, Fe, Co or Ni that is really a metal, or make a real gap far too wide: in one of our tests three times the measured one.", "Excitations within a partly filled d shell can absorb light far below this gap.", "That is with the moments along c, and is only an estimate, since a magnet's band edges may be other states in the two methods.", "The remaining notes are on the crystal's structure and ground state.", "Nearly all the compounds of Fr from which the hull is built are copies of like elements' compounds, so a missing competing phase is likelier than usual.", "r²SCAN can choose the wrong magnetic order, or give one to a crystal that really has none."], "values": {"band_gap_eV": 4.11, "gap_type": "direct", "least_direct_gap_eV": 4.11, "band_gap_with_spin_orbit_eV": 4.11}, "structure": {"cell": {"a": 9.416}, "sites": [["Fr", "4a", 0, 0, 0], ["Fr", "8c", 0.25, 0.25, 0.25], ["Cr", "4b", 0.5, 0.5, 0.5], ["H", "24e", 0.3136, 0, 0]], "relaxed_in": "r²SCAN", "starting_structure": "a guess, made by putting other elements into another crystal's structure, with its cell estimated from like compounds, by learned potentials and a fit to DFT's volumes"}, "ground_state": {"method": "r²SCAN", "program": "dft", "energy_above_hull_meV_per_atom": 0, "band_gap_eV": 2.77, "band_gap_with_spin_orbit_eV": 2.77, "magnetic_order": "antiferromagnetic"}, "notes_on_the_results": {"notes": ["Spin–orbit coupling doesn't change the gap in r²SCAN on this structure, and so is taken not to change HSE06's."]}, "run_times": {"this_property": ["HSE06 single point with band energies (20 atoms, 16 k-points, bands at 2 k-points, spin-polarised): 20 s on 32 vCPUs (Intel Xeon)."]}}